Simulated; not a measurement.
{"formula": "TaPd5Al4", "space_group": "P4/mmm", "property": "Bader charges", "method": {"name": "r²SCAN, with Bader's analysis of the density", "program": "our DFT code", "known_error": "In our tests on over 100 crystals, our DFT code's and VASP's mean charges of an element differed by 0.01 e in the median, and by about 0.3 e at most, in perchlorates, where our DFT code's match a calculation with all the electrons."}, "notes": ["Sites are numbered by element in the order of the structure's list, and are given only where an element's atoms differ by 0.05 e or more.", "A Bader charge is not an oxidation state: in a salt it's usually smaller, and in an alloy it also counts how the atoms share the space.", "Our own script averages the atoms' charges, and gives any maximum of the density on a bond between two like atoms of a non-metal or metalloid to those atoms.", "Electrons between the atoms, as in an electride, count as an atom's unless the density has a maximum there.", "The values leave out spin–orbit coupling."], "structure": {"cell": {"a": 2.967, "c": 16.533}, "sites": [["Ta", "1a", 0, 0, 0], ["Pd", "1d", 0.5, 0.5, 0.5], ["Pd", "2h", 0.5, 0.5, 0.1181], ["Pd", "2h", 0.5, 0.5, 0.307], ["Al", "2g", 0, 0, 0.2107], ["Al", "2g", 0, 0, 0.4037]], "relaxed_in": "r²SCAN", "starting_structure": "a calculated one from the Alexandria database"}, "values": {"mean_charges_e": {"Ta": 1.0, "Pd": -1.68, "Al": 1.85}, "charges_of_unlike_sites_e": {"Pd1": -1.83, "Pd2": -1.47, "Pd3": -1.81}, "mean_basin_volumes_Å3": {"Ta": 15.5, "Pd": 20.9, "Al": 6.4}}, "ground_state": {"method": "r²SCAN", "program": "our DFT code", "energy_above_hull_meV_per_atom": 61, "magnetic_order": "none"}, "run_times": {"this_property": ["Our DFT code, r²SCAN single point with Bader charges (10 atoms, 576 k-points): 33 s on 4 vCPUs (AMD EPYC)."]}}